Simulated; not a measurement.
{"series": "Ions by the loss of SiH3 from Ge(SiH3)ₙ, in the gas", "what_changes": "the number of SiH3 ligands, n", "about": "These values are gathered from the members' own records, and the series may have further members that aren't given here. A pair of members is compared in the methods that have both. The methods disagree on it if two put it in opposite orders, each by more than any stated margin, and it's otherwise too close to tell if one is within that margin. Signs are counted likewise. A percentage is null where the mean size is within the margin. Agreement between methods doesn't show that they're right.", "quantities": [{"quantity": "the threshold at 0 K of dissociative attachment, with the electron on what is lost, in eV", "methods_and_checks": ["A threshold is the least energy that an electron has to bring for the parts at rest, with no barrier or resonance calculated, and a negative one means that the step gives out energy. Single points in PySCF, in a triple-zeta basis with diffuse functions (quadruple zeta for CCSD(T)), on ωB97X-D3(BJ) structures, with a shared spin–orbit shift and, unless the value is vertical, zero-point energy. A member may never have been made. Each ion has the lowest form that any start reached. Other isomers weren't searched for, and may lie lower. Thresholds of attachment aren't checked against measurements."], "members": [{"member": "e⁻ + Ge(SiH3) → Ge + SiH3⁻", "note": "One determinant may give only part of the spin–orbit lowering of the free Ge, so thresholds that produce it may be too high.", "ωB97M-V": 0.91, "PBE0-D3(BJ)": 1.04, "r²SCAN-D4": 1.03, "B2GP-PLYP-D3(BJ)": 1.1, "CCSD(T)": 0.93}, {"member": "e⁻ + Ge(SiH3)2 → Ge(SiH3) + SiH3⁻", "ωB97M-V": 1.05, "PBE0-D3(BJ)": 1.16, "r²SCAN-D4": 1.1, "B2GP-PLYP-D3(BJ)": 1.25, "CCSD(T)": 1.1}, {"member": "e⁻ + Ge(SiH3)3 → Ge(SiH3)2 + SiH3⁻", "ωB97M-V": 0.86, "PBE0-D3(BJ)": 1.09, "r²SCAN-D4": 1.16, "B2GP-PLYP-D3(BJ)": 1.17, "CCSD(T)": 0.99}, {"member": "e⁻ + Ge(SiH3)4 → Ge(SiH3)3 + SiH3⁻", "ωB97M-V": 1.54, "PBE0-D3(BJ)": 1.61, "r²SCAN-D4": 1.52, "B2GP-PLYP-D3(BJ)": 1.76, "CCSD(T)": 1.62}], "agreement": {"margin": 0.05, "all methods": {"on_each_member's_sign": {"agree": 4, "disagree": 0}, "on_each_pair's_order": {"agree": 4, "disagree": 1, "too_close_to_tell": 1}}, "PBE0-D3(BJ) against ωB97M-V": {"on_each_member's_sign": {"agree": 4, "disagree": 0}, "on_each_pair's_order": {"agree": 5, "disagree": 0, "too_close_to_tell": 1}, "mean_difference": 0.135, "mean_absolute_difference_as_percent_of_the_mean_size": 12.4, "mean_absolute_difference_in_changes_between_members_as_percent_of_their_mean_size": 22.9}, "r²SCAN-D4 against ωB97M-V": {"on_each_member's_sign": {"agree": 4, "disagree": 0}, "on_each_pair's_order": {"agree": 4, "disagree": 1, "too_close_to_tell": 1}, "mean_difference": 0.112, "mean_absolute_difference_as_percent_of_the_mean_size": 11.2, "mean_absolute_difference_in_changes_between_members_as_percent_of_their_mean_size": 47.2}, "B2GP-PLYP-D3(BJ) against ωB97M-V": {"on_each_member's_sign": {"agree": 4, "disagree": 0}, "on_each_pair's_order": {"agree": 5, "disagree": 0, "too_close_to_tell": 1}, "mean_difference": 0.23, "mean_absolute_difference_as_percent_of_the_mean_size": 21.1, "mean_absolute_difference_in_changes_between_members_as_percent_of_their_mean_size": 17.4}, "CCSD(T) against ωB97M-V": {"on_each_member's_sign": {"agree": 4, "disagree": 0}, "on_each_pair's_order": {"agree": 5, "disagree": 0, "too_close_to_tell": 1}, "mean_difference": 0.07, "mean_absolute_difference_as_percent_of_the_mean_size": 6.4, "mean_absolute_difference_in_changes_between_members_as_percent_of_their_mean_size": 16.5}}}, {"quantity": "the threshold at 0 K of dissociative ionisation, in eV", "methods_and_checks": ["A threshold is the least energy that an electron has to bring for the parts at rest, with no barrier or resonance calculated, and a negative one means that the step gives out energy. Single points in PySCF, in a triple-zeta basis with diffuse functions (quadruple zeta for CCSD(T)), on ωB97X-D3(BJ) structures, with a shared spin–orbit shift and, unless the value is vertical, zero-point energy. A member may never have been made. Each ion has the lowest form that any start reached. Other isomers weren't searched for, and may lie lower. The check that follows covers only the members that are marked as within it. On 16 measured thresholds of dissociative ionisation (of halomethanes, three hydrides and three carbonyls), ωB97M-V is off by a mean of 0.25 eV (2.1%), which passes the limit of 3% that was set beforehand, as do its trends."], "members": [{"member": "e⁻ + Ge(SiH3) → Ge⁺ + SiH3 + 2 e⁻", "ωB97M-V": 10.02, "PBE0-D3(BJ)": 10.18, "r²SCAN-D4": 10.26, "B2GP-PLYP-D3(BJ)": 10.06, "CCSD(T)": 10.1}, {"member": "e⁻ + Ge(SiH3)2 → Ge(SiH3)⁺ + SiH3 + 2 e⁻", "ωB97M-V": 9.94, "PBE0-D3(BJ)": 10.03, "r²SCAN-D4": 10.07, "B2GP-PLYP-D3(BJ)": 9.97, "CCSD(T)": 10.0}, {"member": "e⁻ + Ge(SiH3)3 → Ge(SiH3)2⁺ + SiH3 + 2 e⁻", "ωB97M-V": 10.07, "PBE0-D3(BJ)": 10.13, "r²SCAN-D4": 10.15, "B2GP-PLYP-D3(BJ)": 10.11, "CCSD(T)": 10.22}, {"member": "e⁻ + Ge(SiH3)4 → Ge(SiH3)3⁺ + SiH3 + 2 e⁻", "ωB97M-V": 10.01, "PBE0-D3(BJ)": 10.02, "r²SCAN-D4": 10.01, "B2GP-PLYP-D3(BJ)": 10.03, "CCSD(T)": 10.12}], "agreement": {"margin": 0.05, "all methods": {"on_each_member's_sign": {"agree": 4, "disagree": 0}, "on_each_pair's_order": {"agree": 3, "disagree": 2, "too_close_to_tell": 1}}, "PBE0-D3(BJ) against ωB97M-V": {"on_each_member's_sign": {"agree": 4, "disagree": 0}, "on_each_pair's_order": {"agree": 3, "disagree": 0, "too_close_to_tell": 3}, "mean_difference": 0.08, "mean_absolute_difference_as_percent_of_the_mean_size": 0.8, "mean_absolute_difference_in_changes_between_members_as_percent_of_their_mean_size": 120.0}, "r²SCAN-D4 against ωB97M-V": {"on_each_member's_sign": {"agree": 4, "disagree": 0}, "on_each_pair's_order": {"agree": 3, "disagree": 1, "too_close_to_tell": 2}, "mean_difference": 0.113, "mean_absolute_difference_as_percent_of_the_mean_size": 1.1, "mean_absolute_difference_in_changes_between_members_as_percent_of_their_mean_size": 192.5}, "B2GP-PLYP-D3(BJ) against ωB97M-V": {"on_each_member's_sign": {"agree": 4, "disagree": 0}, "on_each_pair's_order": {"agree": 4, "disagree": 0, "too_close_to_tell": 2}, "mean_difference": 0.0325, "mean_absolute_difference_as_percent_of_the_mean_size": 0.3, "mean_absolute_difference_in_changes_between_members_as_percent_of_their_mean_size": 17.5}, "CCSD(T) against ωB97M-V": {"on_each_member's_sign": {"agree": 4, "disagree": 0}, "on_each_pair's_order": {"agree": 4, "disagree": 0, "too_close_to_tell": 2}, "mean_difference": 0.1, "mean_absolute_difference_as_percent_of_the_mean_size": 1.0, "mean_absolute_difference_in_changes_between_members_as_percent_of_their_mean_size": 75.0}}}, {"quantity": "the threshold at 0 K of dissociative attachment, with the electron on what remains, in eV", "methods_and_checks": ["A threshold is the least energy that an electron has to bring for the parts at rest, with no barrier or resonance calculated, and a negative one means that the step gives out energy. Single points in PySCF, in a triple-zeta basis with diffuse functions (quadruple zeta for CCSD(T)), on ωB97X-D3(BJ) structures, with a shared spin–orbit shift and, unless the value is vertical, zero-point energy. A member may never have been made. Each ion has the lowest form that any start reached. Other isomers weren't searched for, and may lie lower. Thresholds of attachment aren't checked against measurements."], "members": [{"member": "e⁻ + Ge(SiH3) → Ge⁻ + SiH3", "ωB97M-V": 1.2, "PBE0-D3(BJ)": 1.05, "r²SCAN-D4": 0.87, "B2GP-PLYP-D3(BJ)": 1.18, "CCSD(T)": 1.03}, {"member": "e⁻ + Ge(SiH3)2 → Ge(SiH3)⁻ + SiH3", "ωB97M-V": 0.93, "PBE0-D3(BJ)": 0.78, "r²SCAN-D4": 0.55, "B2GP-PLYP-D3(BJ)": 0.92, "CCSD(T)": 0.82}, {"member": "e⁻ + Ge(SiH3)3 → Ge(SiH3)2⁻ + SiH3", "ωB97M-V": 0.38, "PBE0-D3(BJ)": 0.37, "r²SCAN-D4": 0.25, "B2GP-PLYP-D3(BJ)": 0.48, "CCSD(T)": 0.38}, {"member": "e⁻ + Ge(SiH3)4 → Ge(SiH3)3⁻ + SiH3", "ωB97M-V": 0.43, "PBE0-D3(BJ)": 0.43, "r²SCAN-D4": 0.3, "B2GP-PLYP-D3(BJ)": 0.55, "CCSD(T)": 0.46}], "agreement": {"margin": 0.05, "all methods": {"on_each_member's_sign": {"agree": 4, "disagree": 0}, "on_each_pair's_order": {"agree": 5, "disagree": 0, "too_close_to_tell": 1}}, "PBE0-D3(BJ) against ωB97M-V": {"on_each_member's_sign": {"agree": 4, "disagree": 0}, "on_each_pair's_order": {"agree": 5, "disagree": 0, "too_close_to_tell": 1}, "mean_difference": -0.0775, "mean_absolute_difference_as_percent_of_the_mean_size": 10.5, "mean_absolute_difference_in_changes_between_members_as_percent_of_their_mean_size": 19.9}, "r²SCAN-D4 against ωB97M-V": {"on_each_member's_sign": {"agree": 4, "disagree": 0}, "on_each_pair's_order": {"agree": 5, "disagree": 0, "too_close_to_tell": 1}, "mean_difference": -0.242, "mean_absolute_difference_as_percent_of_the_mean_size": 33.0, "mean_absolute_difference_in_changes_between_members_as_percent_of_their_mean_size": 32.1}, "B2GP-PLYP-D3(BJ) against ωB97M-V": {"on_each_member's_sign": {"agree": 4, "disagree": 0}, "on_each_pair's_order": {"agree": 5, "disagree": 0, "too_close_to_tell": 1}, "mean_difference": 0.0475, "mean_absolute_difference_as_percent_of_the_mean_size": 8.5, "mean_absolute_difference_in_changes_between_members_as_percent_of_their_mean_size": 17.9}, "CCSD(T) against ωB97M-V": {"on_each_member's_sign": {"agree": 4, "disagree": 0}, "on_each_pair's_order": {"agree": 5, "disagree": 0, "too_close_to_tell": 1}, "mean_difference": -0.0625, "mean_absolute_difference_as_percent_of_the_mean_size": 10.5, "mean_absolute_difference_in_changes_between_members_as_percent_of_their_mean_size": 24.0}}}]}